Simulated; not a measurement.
{"formula": "Sm3GaO6", "space_group": "Cmc2_1", "property": "piezoelectric response", "method": {"name": "r²SCAN, from the Berry phases and stresses of strained cells, the Born charges and the vibrations at Γ, at 0 K", "program": "our DFT code", "known_error": "In our tests of r²SCAN on three crystals like wurtzite, d₃₃ was 2 to 20% from the measured one, and a soft crystal's coefficients, or those whose electrons' and atoms' parts largely cancel, can be much further off; none of those tests used our PAW files with 4f in the core."}, "notes": ["The coefficients are the independent ones of one domain, in Voigt's notation, with x along a and y in the plane of a and b. e is for a held strain, and d for a free crystal. Both change sign in the inverted crystal.", "The remaining notes are on the crystal's structure and ground state.", "Sm is calculated as trivalent, with its 4f electrons held in the core, so their moment and levels are left out. Its PAW file is pslibrary's, regenerated with an added f projector that was set by agreement with VASP.", "Sm's empty 4f level may really lie below the conduction band, and narrow the gap.", "The gap in r²SCAN is usually too narrow, unless a real 4f level lies inside it."], "structure": {"cell": {"a": 9.072, "b": 11.37, "c": 5.527}, "sites": [["Sm", "4a", 0, 0.1034, 0], ["Sm", "8b", 0.1928, 0.3942, 0.0454], ["Ga", "4a", 0, 0.3077, 0.5782], ["O", "4a", 0, 0.2845, 0.2488], ["O", "4a", 0, 0.4591, 0.7121], ["O", "8b", 0.1554, 0.2386, 0.7489], ["O", "8b", 0.1597, 0.0142, 0.2742]], "relaxed_in": "r²SCAN", "starting_structure": "a measured one from the Crystallography Open Database"}, "values": {"largest_longitudinal_e_C_per_m2": 0.25, "largest_longitudinal_d_pC_per_N": 2.6, "largest_shear_d_pC_per_N": 6.4, "size_of_hydrostatic_d_pC_per_N": 0.5, "largest_longitudinal_g_mV_m_per_N": 20.8, "largest_thickness_coupling_k2_percent": 0.2, "largest_shear_thickness_coupling_k2_percent": 1.6, "largest_clamped_film_e31f_C_per_m2": 0.38, "largest_harvesting_figure_GPa": 1.2, "e_C_per_m2": {"e15": 0.31, "e24": 0.14, "e31": -0.05, "e32": -0.21, "e33": 0.13}, "d_pC_per_N": {"d15": 6.4, "d24": 2.5, "d31": -0.2, "d32": -1.2, "d33": 0.9}, "elastic_constants_GPa": {"C11": 243, "C12": 84.6, "C13": 95.8, "C22": 234, "C23": 95.3, "C33": 283, "C44": 56.8, "C55": 48.7, "C66": 47.9}}, "ground_state": {"method": "r²SCAN", "program": "our DFT code", "energy_above_hull_meV_per_atom": 0, "magnetic_order_without_4f_moments": "none"}, "notes_on_the_results": {"notes": ["The longitudinal e is largest in size along (x, y, z) = (0.75, 0.00, 0.66), at +0.25 C/m². Of that, −0.12 comes from the electrons with the atoms held, and +0.37 from the atoms' shifts.", "A plate's most nearly longitudinal thickness vibration has a coupling k² of up to 0.2%, with the plate's normal along (x, y, z) = (0.75, 0.00, 0.67). Along it, the static permittivity with the cell held is 14.0, and the stiffness against stretching is 226 GPa. A shear thickness vibration's k² is up to 1.6%, with the normal along a. Its motion is along (x, y, z) = (0.00, 0.00, 1.00), with an e of 0.31 C/m² in size and a stiffness at zero field of 48.7 GPa. The static permittivity along that normal is 14.4.", "In a film that its substrate holds in the plane, the transverse coefficient e₃₁,f, which is the charge on its faces for a stretch in the plane, is up to 0.38 C/m² in size, with the film's normal along (x, y, z) = (0.87, 0.00, 0.49). With that normal, e₃₁,f is −0.38 C/m² for a stretch along (x, y, z) = (−0.49, 0.00, 0.87), against −0.21 for one across that. Of the −0.38, +0.30 comes from the electrons with the atoms held, and −0.68 from the atoms' shifts. The harvesting figure e₃₁,f²/ε is up to 1.2 GPa, with the normal along (x, y, z) = (0.87, 0.00, 0.50), where the film's relative permittivity is 14.2.", "In size, the largest longitudinal d is 2.6 pC/N, along (x, y, z) = (0.78, 0.00, 0.63). The largest voltage coefficient g of a plate with electrodes on its faces, which is d over the free crystal's permittivity, both along its normal, is 20.8 mV m/N, along (x, y, z) = (0.77, 0.00, 0.64). The largest shear coefficient of any cut is 6.4 pC/N in size, with the field along a, and the shear in a plane that contains the field. The hydrostatic coefficient, which is the polarisation that an equal pressure on all sides gives, is 0.5 pC/N in size. For a field along the polar axis, in whichever sense gives the larger result, the least of the three principal strain coefficients is −0.9 pC/N."]}, "run_times": {"this_property": ["Our DFT code, r²SCAN DFPT Γ-point phonons, permittivity and Born charges with their ground state (20 atoms, 36 k-points, 96-point k-mesh for the field's response in a reduced basis): 6.3 min on 16 vCPUs (AMD EPYC).", "Our DFT code, r²SCAN single point with Berry-phase polarisation, 7 runs (20 atoms, 80 k-points): 16 to 94 s each on 4 vCPUs (Intel Xeon), summing to 5.4 min.", "Together these used 2.0 vCPU-hours."]}}